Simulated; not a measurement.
{"formula": "CaNi2Si2", "space_group": "P4/nmm", "property": "orbital make-up of the electronic states", "method": {"name": "r²SCAN, with Löwdin's projections of the states", "program": "our DFT code", "known_error": "In our tests on 61 crystals, our DFT code and VASP agreed within 0.05 eV on a centre and 1 point on a share nine times in ten, but another choice of orbitals often changes a share by 10 to 60% of itself, and typically moves a centre by 0.1 eV, or by 0.3 for an early metal's d and 0.7 for a metal's p."}, "notes": ["Our DFT code projects the states on free atoms' orbitals, made orthogonal by Löwdin's method, and our own script averages over energy, so counts and shares are approximate.", "A shell's centre is the mean energy of the middle 80% of its filled states, over all its element's atoms, and its marks are the means around their 10% and 90% points. Its count includes its share of the bonds, so a formally empty shell has one too.", "Energies are from the Fermi level, and states are counted down to −12 eV, or −17 for Si 3p. A shell may have gaps between its marks, so its centre is a mean and needn't be a level. Weight in a distant band can pull a mark far out, and the centre too.", "Densities of states are of both spins, and are converged to about 5%, except beside narrow peaks and in dips. Those at the Fermi level are averaged over about 0.1 eV, so beside a steep edge they take in its tail.", "The rest of the states lies in shells that aren't named, such as most elements' outer s, or in no orbital, as between the atoms. Most metals' empty p shells aren't projected on, so their neighbours' counts and shares take in part of that weight.", "The empty d shell of Ca is projected on for the shares, and not for the counts.", "The d shell of Ca is wide enough to take in part of the neighbours' states, so its weight at the Fermi level can be too high."], "caution": "The crystal's structure or ground state is in some doubt; see the notes after the results.", "values": {"filled_shells": {"Ni 3d": {"electrons_per_atom": 8.9, "centre_eV": -2.34, "lower_mark_eV": -3.8, "upper_mark_eV": -1.1}, "Si 3p": {"electrons_per_atom": 3.2, "centre_eV": -3.43, "lower_mark_eV": -6.5, "upper_mark_eV": -0.6}}, "states_at_the_fermi_level_per_eV_per_atom": 0.49, "mean_states_per_eV_per_atom_in_ranges_from_the_fermi_level": {"−1.5 to 0 eV": 0.61, "−0.3 to 0 eV": 0.6, "0 to 0.3 eV": 0.44, "0 to 1.5 eV": 0.37}, "shares_at_the_fermi_level_percent": {"Ni 3d": 41, "Si 3p": 32, "Ca 3d": 15, "the rest": 12}, "states_at_the_fermi_level_per_eV_per_atom_of_its_element": {"Ca 3d": 0.37, "Ni 3d": 0.51, "Si 3p": 0.39}}, "structure": {"origin_choice": 2, "cell": {"a": 3.944, "c": 9.596}, "sites": [["Ca", "2c", 0.25, 0.25, 0.2507], ["Ni", "2a", 0.75, 0.25, 0], ["Ni", "2c", 0.25, 0.25, 0.6279], ["Si", "2b", 0.75, 0.25, 0.5], ["Si", "2c", 0.25, 0.25, 0.8754]], "relaxed_in": "r²SCAN", "starting_structure": "a calculated one from the Alexandria database"}, "ground_state": {"method": "r²SCAN", "program": "our DFT code", "energy_above_hull_meV_per_atom": 20, "magnetic_order": "none"}, "notes_on_the_results": {"notes": ["Within 1.5 eV of the Fermi level the density of states, per eV and atom and averaged over about 0.1 eV, is highest (0.80) at the lower end of that range. Within 1.5 eV of the Fermi level it is lowest (0.31) at +1.15 eV.", "The remaining notes are on the crystal's structure and ground state.", "The crystal lies 20 meV per atom above another structure of this formula, one from the Materials Project in space group I4/mmm."]}, "run_times": {"this_property": ["Our DFT code, r²SCAN single point with density of states, 2 runs (10 atoms, 324 k-points, 2,023-point k-mesh for the density of states): 17 to 18 s each on 16 vCPUs (Intel Xeon).", "Of these, the runs added for the analysis of the shells (methods run: r²SCAN) used 4.8 vCPU-minutes.", "Of these, the runs added for the analysis of the Fermi level (methods run: r²SCAN) used 4.5 vCPU-minutes.", "A calculation may also rest on runs that weren't added for it."]}}